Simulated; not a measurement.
{"formula": "Bi12VO20", "space_group": "I23", "property": "vacancy", "of": {"defect": "Bi vacancy", "charge": 0}, "method": {"name": "r²SCAN+U (U = 1 eV on V) supercell, relaxed in a fixed cell", "program": "dft", "known_error": ""}, "notes": ["The values leave out spin–orbit coupling."], "caution": "The crystal's structure or ground state is in some doubt; see the notes after the results.", "values": {"formation_energy_with_its_atom_put_in_its_element_eV": null, "element_as": null, "change_of_net_moment_muB": null}, "structure": {"cell": {"a": 10.256}, "sites": [["Bi", "24f", 0.0222, 0.1765, 0.6764], ["V", "2a", 0, 0, 0], ["O", "8c", 0.0971, 0.0971, 0.0971], ["O", "8c", 0.3022, 0.3022, 0.3022], ["O", "24f", 0.0091, 0.3667, 0.2524]], "relaxed_in": "r²SCAN+U (U = 1 eV on V)", "starting_structure": "a guess, made by putting other elements into another crystal's structure, and relaxing or resizing it with learned potentials"}, "ground_state": {"method": "r²SCAN+U", "program": "dft", "energy_above_hull_meV_per_atom": 15, "magnetic_order": "none"}, "notes_on_the_results": {"notes": ["Its energy isn't settled. It seems to shift the Fermi level of so small a supercell, which can make its energy far too high. In a supercell of 66 atoms that repeats every 10.3 Å, the calculation gave 1.14 eV for the vacancy, against rhombohedral Bi (space group R-3m). A lone vacancy's energy in this crystal may be very different, so nothing here counts as a value. A learned potential (PET-OMat) gave DFT its first guess.", "The remaining notes are on the crystal's structure and ground state.", "Another structure of this formula, one built by analogy with a form of Bi₁₂ZnO₂₀, in space group I222, which starts out like the crystal and relaxes to a lower minimum, lies 7 meV per atom below the crystal.", "The ground state's Fermi level lies about 0.3 eV above a gap of about 2.9 eV, with 1 electron between them for every 33 atoms. A functional without exact exchange, or a high symmetry, can spread out a carrier that the real crystal traps.", "The crystal comes out as a metal with its U, which suits insulators: a U favours moments, and an order of charges or orbitals that would open a gap can be missed.", "Spin–orbit coupling takes the ground state's density of states at the Fermi level from 0.22 to 0.16 per eV per atom."]}, "run_times": {"this_property": ["The learned potential PET-OMat, relaxations of a supercell with a vacancy (65 atoms, 1 defect position): 76 s on 16 vCPUs (AMD EPYC).", "r²SCAN+U relaxation in a fixed cell, 3 runs (3×3×3 k-mesh): from 98 s (65 atoms, 6 steps) to 2.1 min (65 atoms, 7 steps) on 16 vCPUs (AMD EPYC), summing to 5.6 min.", "r²SCAN+U single point, 7 runs: from 22 s (33 atoms, 256 k-points) to 5.1 min (65 atoms, 128 k-points) on 16 vCPUs (AMD EPYC), summing to 19 min.", "r²SCAN+U single point (33 atoms, 54 k-points): 28 s on 4 vCPUs (AMD EPYC).", "Together these used 7.0 vCPU-hours.", "Its runs, timed or not, include those on the perfect crystal, but not any shared ones behind its element's energy."]}}